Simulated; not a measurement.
{"formula": "Na2TaPN4", "space_group": "I-4", "property": "band gap", "method": {"name": "HSE06, without phonons or spin–orbit coupling, but for the values that name the coupling", "program": "dft", "known_error": "In our tests on crystals other than halides to which it gave 4 to 6 eV, HSE06 missed 14 measured band gaps by 0.4 eV on average, nearly always too narrow, and 28 edges of absorption by as much, either way."}, "notes": ["HSE06's band edges were sought on its k-mesh, at points where the ground state's bands lie at or near their edges, and where its own levels pointed to a narrower gap. So a place that symmetry doesn't fix is usually taken from those bands, and is only rough.", "The change that spin–orbit coupling makes to the gap is from HSE06 made self-consistent with it.", "Coordinates of k are in the reciprocal axes of the conventional cell."], "structure": {"cell": {"a": 5.195, "c": 8.01}, "sites": [["Na", "2a", 0, 0, 0], ["Na", "2c", 0, 0.5, 0.25], ["Ta", "2b", 0, 0, 0.5], ["P", "2d", 0, 0.5, 0.75], ["N", "8g", 0.1347, 0.2765, 0.634]], "relaxed_in": "r²SCAN", "starting_structure": "a calculated one from the Open Quantum Materials Database"}, "values": {"band_gap_eV": 4.1, "gap_type": "indirect", "valence_top_at": "near k = (0.05, 0.52, 0)", "conduction_bottom_at": "zone-boundary point k = (0, 0, 1)", "least_direct_gap_eV": 4.4, "least_direct_gap_at": "near k = (0, 0, 0.25)", "band_gap_with_spin_orbit_eV": 4.05, "least_direct_gap_with_spin_orbit_eV": 4.37}, "ground_state": {"method": "r²SCAN", "program": "dft", "energy_above_hull_meV_per_atom": 35, "band_gap_eV": 3.28, "band_gap_with_spin_orbit_eV": 3.23, "magnetic_order": "none"}, "run_times": {"this_property": ["HSE06 single point with band energies, 2 runs (8 atoms): 8 s (32 k-points, bands at 2 k-points) and 18 s (4×4×4 k-mesh, bands at 4 k-points) on 16 vCPUs (Intel Xeon).", "HSE06+SOC single point with band energies (8 atoms, 32 k-points, bands at 2 k-points): 71 s on 16 vCPUs (Intel Xeon).", "Together these used 26 vCPU-minutes."]}}